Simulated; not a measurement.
{"formula": "CaMnTeO6", "space_group": "P312", "property": "infrared spectrum", "method": {"name": "r²SCAN+U (U = 1.7 eV on Mn), from the harmonic vibrations at Γ and the Born charges, with those charges from Berry phases, and with the electronic permittivity in HSE06", "program": "dft", "known_error": "In our tests of r²SCAN on 200 measured infrared and Raman lines of 41 crystals, half of the frequencies were within 1.6% and nine in ten within 7%, soft ones worst, but no intensity was compared with a measurement; none of those tests was on a magnet."}, "notes": ["In our tests HSE06's electronic permittivity was 5% below the measured one in MnO, and 7 to 25% below PBEsol+U's in four oxides.", "By symmetry, the optical modes are 3A1, seen in Raman spectra alone; 5A2, seen in infrared spectra alone; and 8E, seen in both Raman and infrared spectra.", "Only a few kinds of bond are examined in naming a mode's motion, so it may also stretch others.", "The magnetic order has less symmetry than the atoms, and the modes are averaged over its domains, so any splitting that it causes is left out.", "The lines are at their harmonic, transverse frequencies. Stability away from Γ wasn't calculated. Intensities are areas, averaged over directions and for a mole of the formula as it's written. A relative one has the largest as 100, and is null where symmetry forbids the line. Brackets give the direction of the field that is absorbed. Only the main shares of the kinetic energy are given.", "The values leave out spin–orbit coupling.", "The remaining notes are on the crystal's structure and ground state.", "In our tests on oxides, the gap in r²SCAN with a U missed measured ones by 0.5 eV on average, and was about as often too wide as too narrow.", "r²SCAN+U can choose the wrong magnetic order, or give one to a crystal that really has none."], "values": {"infrared_active_lines": 13, "strongest_line_cm-1": 486, "its_intensity_km_per_mol": 3041, "total_intensity_km_per_mol": 6551, "highest_polar_longitudinal_frequency_cm-1": 740, "lines": [{"frequency_cm-1": 190, "symmetry": "A2 (∥ c)", "relative_intensity": 4, "raman_active": false, "kinetic_energy": "O 40%, Ca 24%, Mn 23%"}, {"frequency_cm-1": 193, "symmetry": "E (⊥ c)", "relative_intensity": 10, "raman_active": true, "kinetic_energy": "Ca 86%"}, {"frequency_cm-1": 210, "symmetry": "A2 (∥ c)", "relative_intensity": 3, "raman_active": false, "kinetic_energy": "Ca 36%, Te 31%, Mn 22%"}, {"frequency_cm-1": 248, "symmetry": "E (⊥ c)", "relative_intensity": 3, "raman_active": true, "kinetic_energy": "O 97%"}, {"frequency_cm-1": 299, "symmetry": "A2 (∥ c)", "relative_intensity": 4, "raman_active": false, "kinetic_energy": "O 61%, Ca 27%"}, {"frequency_cm-1": 334, "symmetry": "E (⊥ c)", "relative_intensity": 28, "raman_active": true, "kinetic_energy": "O 78%, Te 22%"}, {"frequency_cm-1": 349, "symmetry": "A1", "relative_intensity": null, "raman_active": true, "kinetic_energy": "O 100%"}, {"frequency_cm-1": 395, "symmetry": "E (⊥ c)", "relative_intensity": 0, "raman_active": true, "kinetic_energy": "Mn 53%, O 24%, Te 22%"}, {"frequency_cm-1": 486, "symmetry": "E (⊥ c)", "relative_intensity": 100, "raman_active": true, "kinetic_energy": "O 78%, Mn 21%", "motion": "stretches Mn–O"}, {"frequency_cm-1": 524, "symmetry": "E (⊥ c)", "relative_intensity": 21, "raman_active": true, "kinetic_energy": "O 98%", "motion": "stretches Mn–O"}, {"frequency_cm-1": 571, "symmetry": "A2 (∥ c)", "relative_intensity": 4, "raman_active": false, "kinetic_energy": "O 86%", "motion": "stretches Mn–O"}, {"frequency_cm-1": 598, "symmetry": "E (⊥ c)", "relative_intensity": 12, "raman_active": true, "kinetic_energy": "O 95%", "motion": "stretches Te–O"}, {"frequency_cm-1": 632, "symmetry": "A1", "relative_intensity": null, "raman_active": true, "kinetic_energy": "O 100%", "motion": "stretches Mn–O"}, {"frequency_cm-1": 640, "symmetry": "A2 (∥ c)", "relative_intensity": 22, "raman_active": false, "kinetic_energy": "O 72%", "motion": "stretches Te–O"}, {"frequency_cm-1": 697, "symmetry": "E (⊥ c)", "relative_intensity": 6, "raman_active": true, "kinetic_energy": "O 94%", "motion": "stretches Te–O"}, {"frequency_cm-1": 701, "symmetry": "A1", "relative_intensity": null, "raman_active": true, "kinetic_energy": "O 100%", "motion": "stretches Te–O"}]}, "structure": {"cell": {"a": 5.051, "c": 5.057}, "sites": [["Ca", "1a", 0, 0, 0], ["Mn", "1d", "1/3", "2/3", 0.5], ["Te", "1f", "2/3", "1/3", 0.5], ["O", "6l", 0.0031, 0.3732, 0.7099]], "relaxed_in": "r²SCAN+U (U = 1.7 eV on Mn)", "starting_structure": "a calculated one, made by putting other elements into a structure from the Materials Project or the Crystallography Open Database and relaxing it with the learned potential PET-OMat"}, "ground_state": {"method": "r²SCAN+U", "program": "dft", "energy_above_hull_meV_per_atom": 0, "magnetic_order": "antiferromagnetic"}, "notes_on_the_results": {"notes": ["The Born charges, as means over directions and each element's atoms, are 2.75 for Ca, 3.60 for Mn, 4.90 for Te and −1.88 for O. A line's dipole needn't follow from the mean Born charges, since their principal values run from 2.05 to 4.37 for Mn, from 2.54 to 6.09 for Te and from −2.95 to −0.95 for O."]}, "run_times": {"this_property": ["r²SCAN+U finite-difference Γ-point phonons with their ground state (36 atoms, 30 k-points, spin-polarised): 17 min on 16 vCPUs (AMD EPYC).", "r²SCAN+U single point with Berry-phase polarisation, 57 runs (36 atoms, 48 k-points, spin-polarised): 22 to 66 s each on 16 vCPUs (AMD EPYC), summing to 45 min.", "HSE06 single point (36 atoms, 9 k-points, spin-polarised): 49 s on 16 vCPUs (AMD EPYC).", "HSE06 DFPT permittivity and Born charges with their ground state (36 atoms, 9 k-points, further k-points of its own for the field's response, spin-polarised): 5.8 min on 32 vCPUs (AMD EPYC).", "Together these used 20 vCPU-hours."]}}